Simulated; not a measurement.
{"formula": "LiTlPbCl4", "space_group": "P2_1/m", "property": "relaxed structure and formation energy", "method": {"name": "r²SCAN+rVV10", "program": "dft"}, "notes": ["A learned potential took the relaxation's first steps, and DFT finished it. No distortion of lower symmetry was looked for, except any that an order of spins or orbitals brings, so the crystal may be unstable against one.", "The values with spin–orbit coupling rest on a further run, with no atom moved. All the others leave it out. In our tests on four compounds of Pb, formation energies lay 0.12 eV per atom below measured enthalpies on average without the coupling, and 0.03 below with it.", "The hull is built from a list of measured and predicted phases of these elements, in the same method. Most of those were relaxed by a learned potential and then loosely by DFT, which in a few left the potential's cell as it was.", "Without spin–orbit coupling, which lowers free atoms of Tl, Pb, Bi and Po, the cohesive energy is too high.", "A label such as Cl1 counts that element's sites, in the structure's order.", "The formation energy is relative to bcc Li, hcp Tl, fcc Pb and Cl₂ molecules.", "Our list of phases has no other structure of this formula, so none was compared.", "Without spin–orbit coupling, the gap in r²SCAN+rVV10 of a halide of Tl or Pb is typically about 10% too narrow.", "With spin–orbit coupling a gap in r²SCAN+rVV10 is usually too narrow, so it needn't be nearer the real one than the gap without."], "values": {"formation_energy_eV_per_atom": -1.539, "energy_above_hull_meV_per_atom": 51, "cohesive_energy_eV_per_atom": 3.3, "band_gap_eV": 3.92, "gap_is_direct": false, "least_direct_gap_eV": 4.0, "density_g_per_cm3": 5.07, "volume_Å3_per_atom": 26.22, "magnetic_order": "none", "formation_energy_with_spin_orbit_eV_per_atom": -1.467, "band_gap_with_spin_orbit_eV": 3.35, "least_direct_gap_with_spin_orbit_eV": 3.41, "dimensions_of_bonding": 3, "is_polar": false, "nearest_neighbours_Å": {"Li–Cl": 2.29, "Pb–Cl": 2.9, "Tl–Cl": 3.09}, "neighbours": {"Li": "4 Cl (3 at 2.29 and 1 at 2.31 Å) [LiCl₄ tetrahedron, angles 97 to 117°]", "Tl": "8 Cl at 3.09 to 3.53 Å", "Pb": "6 Cl at 2.90 to 2.98 Å [PbCl₆ trigonal prism]", "Cl1": "1 Li at 2.29 Å, 1 Pb at 2.90 Å and 3 Tl (1 at 3.13 and 2 at 3.53 Å)", "Cl2": "1 Li at 2.31 Å, 1 Pb at 2.91 Å and 1 Tl at 3.09 Å", "Cl3": "1 Li at 2.29 Å, 2 Pb at 2.92 and 2.98 Å and 2 Tl at 3.30 and 3.42 Å"}, "shortest_distances_of_other_pairs_Å": {"Li–Pb": 3.49, "Li–Tl": 3.71}, "lowest_mixture_of_other_formulas": [{"formula": "TlPb2Cl5", "space_group": "P2_1/c", "share_of_atoms": 0.571, "formation_energy_eV_per_atom": -1.416, "structure_is_from": "the Materials Project"}, {"formula": "LiCl", "space_group": "Fm-3m", "share_of_atoms": 0.286, "formation_energy_eV_per_atom": -2.126, "structure_is_from": "the Materials Project"}, {"formula": "TlCl", "space_group": "Pm-3m", "share_of_atoms": 0.143, "formation_energy_eV_per_atom": -1.214, "structure_is_from": "the Materials Project"}], "energy_above_that_mixture_meV_per_atom": 51}, "structure": {"cell": {"a": 6.681, "b": 6.752, "c": 8.618, "beta": 109.24}, "sites": [["Li", "2e", 0.2182, 0.25, 0.3044], ["Tl", "2e", 0.735, 0.25, 0.9349], ["Pb", "2e", 0.7715, 0.25, 0.4433], ["Cl", "2e", 0.4209, 0.25, 0.1364], ["Cl", "2e", 0.4249, 0.25, 0.5781], ["Cl", "4f", 0.0189, 0.0055, 0.7295]], "relaxed_in": "r²SCAN+rVV10", "before_relaxation": {"source": "a calculated one from the Alexandria database", "space_group": "P2_1/m", "cell": {"a": 6.915, "b": 7.083, "c": 8.749, "beta": 108.4}, "sites": [["Li", "2e", 0.233, 0.25, 0.3132], ["Tl", "2e", 0.7314, 0.25, 0.9363], ["Pb", "2e", 0.7811, 0.25, 0.4498], ["Cl", "2e", 0.4414, 0.25, 0.1495], ["Cl", "2e", 0.4486, 0.25, 0.581], ["Cl", "4f", 0.0002, 0.0001, 0.7212]]}}, "notes_on_the_results": {"notes": ["Through its 4 Cl, Li shares edges with 3 Tl and 2 Pb, and corners with 2 Tl and 2 Pb. Through its 8 Cl, Tl shares faces with 2 Pb, edges with 3 Li and 4 Tl, and corners with 2 Li, 2 Tl and 6 Pb. Through its 6 Cl, Pb shares faces with 2 Tl, edges with 2 Li and 2 Pb, and corners with 2 Li and 6 Tl.", "No moments survive from a start with parallel spins.", "The band gap is indirect, from a point near k = (0.16, 0.2, 0.27) to a point near k = (0.5, 0.28, 0). The least direct gap lies at a point near k = (0.5, 0.25, 0). Here k is in the reciprocal axes of the conventional cell."], "on_the_method": {"known_error": "On compounds with a large volume per atom in our tests, it missed measured formation enthalpies by 0.06 eV per atom and volumes by 1.7% on average. Its competing phases and elements may have used any of our builds. Put on one zero, their energies agreed within 0.13 meV per atom in nine of ten, but about one magnetic run in fifty ended in another state."}}, "run_times": {"relaxation_and_ground_state": ["The learned potential PET-MAD, first guess at the structure, which DFT may not use (14 atoms): 8 s on 4 vCPUs (AMD EPYC).", "r²SCAN+rVV10 single point, 2 runs (14 atoms): 7 s (3×3×3 k-mesh) and 18 s (24 k-points, spin-polarised) on 4 vCPUs (Intel Xeon).", "r²SCAN+rVV10 relaxation, 2 runs (14 atoms): 8 s (120 k-points, 2 steps) and 12 s (24 k-points, 9 steps) on 16 vCPUs (Intel Xeon).", "r²SCAN+rVV10 single point with band energies, 2 runs (14 atoms, 24 k-points): 7 s (bands at 86 k-points) and 12 s (bands at 67 k-points) on 16 vCPUs.", "r²SCAN+rVV10+SOC single point with band energies, 2 runs (14 atoms, 3×3×3 k-mesh): 17 s (bands at 16 k-points) and 19 s (with a search for the band edges over many further k-points) on 16 vCPUs (Intel Xeon).", "Together these used 22 vCPU-minutes."]}}